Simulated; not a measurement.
{"formula": "MgAl2O4", "space_group": "Pnma", "property": "point defect", "of": {"defect": "interstitial H"}, "method": {"name": "HSE06 supercell at one k-point, with the atoms held where r²SCAN left them after a search in PBEsol, and corrected for its size", "program": "VASP 6.6.1, with our DFT code for the band gap and the permittivities, and pydefect 0.10.1 for the correction", "known_error": "Hydrogen's levels were 0.09 eV from measured ones on average in eight semiconductors, though in wide gaps it came out deep where a shallow state is also seen."}, "notes": ["Charges from +1 to −1 were calculated, in a supercell of 112 atoms whose images lie 10.3 Å apart. There, at one mean-value k-point, away from Γ, VASP relaxed eleven defect structures with PBEsol, and then, with r²SCAN, the best at each charge that the defect held. A relaxation stops, often at its first step in the second functional, once it is predicted to gain under 4 meV more in the first or 8 meV in the second, and that gain is counted. One that runs out of steps may have up to 50 meV left. The size correction (after Kumagai and Oba) uses a static permittivity of 12 to 20 by axis.", "Only its likeliest places were calculated, so a lower one may have been missed. Only the nearest neighbours are listed, so longer bonds may be left out.", "The remaining notes are on the crystal's structure and ground state.", "The measured crystal that matches it was made under high pressure, and may be only metastable at normal pressure.", "A real form can lie above another if it is made at high pressure or temperature. DFT can also misrank two forms, as r²SCAN puts rutile above anatase, and hcp Co above bcc.", "The gap in r²SCAN is typically 20 to 30% too narrow, by our tests."], "caution": "Some of these results are doubtful; see the notes after them.", "structure": {"cell": {"a": 8.661, "b": 2.784, "c": 9.932}, "sites": [["Mg", "4c", 0.2451, 0.25, 0.1524], ["Al", "4c", 0.0585, 0.25, 0.3834], ["Al", "4c", 0.0868, 0.25, 0.8967], ["O", "4c", 0.0883, 0.25, 0.5706], ["O", "4c", 0.2992, 0.25, 0.8315], ["O", "4c", 0.3799, 0.25, 0.5292], ["O", "4c", 0.4638, 0.25, 0.2838]], "relaxed_in": "r²SCAN", "starting_structure": "a measured one from the Crystallography Open Database"}, "values": {"host_band_gap_eV": 7.13, "stable_charges": [1, -1], "transition_levels": [{"charges": "+1/-1", "above_valence_band_eV": 4.68, "below_conduction_band_eV": 2.46}]}, "ground_state": {"method": "r²SCAN", "program": "our DFT code", "energy_above_hull_meV_per_atom": 90, "magnetic_order": "none"}, "notes_on_the_results": {"notes": ["VASP then ran HSE06 on three of the defect's structures and on the perfect cell, with the atoms held. Those are the states that were stable in r²SCAN or might become so, and the hybrid hasn't tested any other charge. The valence-band top is the perfect cell's highest level, moved by r²SCAN's step from its k-point to the true top, and the gap of 7.1 eV is HSE06's by our DFT code.", "As the Fermi level rises through the gap, the defect's charge goes from +1 to −1. (+1/−1) lies 4.68 eV above the valence-band top and 2.46 eV below the conduction-band bottom. It takes more than one electron at once (negative U), and there the charge 0 lies 0.76 eV higher.", "Counting from the valence-band top, the study from r²SCAN's energies, in the same gap, has (+1/−1) at 4.72 eV.", "At a charge of +1, it has 1 O at 1.00 Å. At a charge of −1, it has 2 Mg at 1.67 Å and 1 O at 1.92 Å, and one O atom has moved 0.8 Å away from it.", "HSE06 often makes so wide a gap too narrow, by a few tenths of an eV or, in the widest, by over 2 eV, so levels may lie further from one edge or both than is given, and one just inside the true gap may be missed.", "The remaining notes are on the crystal's structure and ground state.", "The crystal lies 90 meV per atom above another structure of this formula, a measured one (COD 9005807) in space group Fd-3m."]}, "run_times": {"this_property": ["Our DFT code, r²SCAN single point (28 atoms, 40 k-points): 9 s on 4 vCPUs (AMD EPYC).", "Our DFT code, HSE06 single point (28 atoms, 24 k-points): 32 s on 16 vCPUs (AMD EPYC).", "Our DFT code, r²SCAN single point with band energies (28 atoms, 108 k-points, bands at 4 k-points): 39 s on 4 vCPUs (Intel Xeon).", "Our DFT code, r²SCAN DFPT Γ-point phonons, permittivity and Born charges with their ground state (28 atoms, 40 k-points, further k-points of its own for the field's response): 45 s on 16 vCPUs (AMD EPYC).", "pydefect, finite-size charge corrections, 13 runs: 2 to 3 s each on 4 vCPUs, summing to 27 s.", "Its runs, timed or not, include those on the perfect crystal, and the semilocal search for the defect's structures."]}}